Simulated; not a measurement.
{"material": "amorphous SiO₂/largely crystalline HfO₂ with an oxide layer of 50% Ge and 50% Sr, at 3.6×10¹⁴ cations/cm²", "family": "thinner and thicker dipole layers between amorphous silica and largely crystalline hafnia", "design": {"dopant": "Sr", "codopant": "Ge", "share": 50, "cations": 4}, "added_cations_1e14_per_cm2": {"Ge": 1.81, "Sr": 1.81}, "method": "Learned potentials made this structure. NEP89 quenched the two films, and PET-MAD relaxed them, and then, with every mass set to 25 u, melted the middle of the stack at 5000 K, held it at 3200 K for 4.5 ps, cooled it to 1400 K in 9 ps and then to 100 K, and relaxed it. r²SCAN at 500 eV (PAW, Γ point, dipole correction) then relaxed it for up to 12 steps, towards 0.12 eV/Å. Atoms tagged 0 stayed where the potentials put them, and those tagged 2 moved as one body. The undoped stacks' and crystalline oxides' values were calculated beforehand in the DFT code, with the same PAW files. A threshold shift is the vacuum step of a blank, which is the same stack with a layer of HfO₂, less this stack's. The blank's layer has as many cations as this one. What HSE06 adds to the blank is taken from a blank with eight. No cell was tested for whether bonds still join the silica to the hafnia.", "check_against_measurements": "At this dose the method failed its check. With La, Al and Y, mean shifts from the blank were 0.165 V off, where predicting no shift gives 0.166, though the three came out in the measured order. From the stack with no layer, which wasn't the check's zero, they were 0.05 V off. The measured values were interpolated or scaled from other doses, and the other elements and quantities are unchecked at this one. No measured shift was compared for Ge. Measured with Sr alone, in other stacks: the most negative of five caps of unknown dose (Kirsch et al., Applied Physics Letters, 2008), whose shifts were 0.25 to 0.6 V in size (Sivasubramani et al., VLSI Symposium 2007).", "limits": "There is no silicon channel, gate metal or fixed charge, and the layer was put at the interface by hand. The potentials have no explicit long-range electrostatics. PET-MAD's energies favour large dipoles more than r²SCAN's do, so it probably exaggerates differences between layers. The slab's free faces can set its gap. The melt's height is fixed by an assumed volume for each oxide, which the added thickness mostly repeats.", "note": "This is one small glass. Its step scatters from glass to glass by 0.6 to 1.2 V, depending on the layer, so only the mean of many is a prediction. A state's shares are as the DFT code divides it among the atoms, and another division would give other shares.", "zero_of_the_shifts": "The blank only adds HfO₂ to HfO₂, which should shift nothing, yet its vacuum step lies 0.21 ± 0.05 V from that of the stack with no layer, for an unknown cause. So the zero of these shifts is unsure by about that much, and those from the blank were mostly more negative than the measured ones.", "threshold_shift_of_all_cells_V": {"mean": -0.44, "standard_error": 0.072, "cells": 128, "mean_from_the_stack_with_no_layer": -0.226}, "r2SCAN": {"vacuum_step_hafnia_less_silica_eV": -1.273, "slab_gap_eV": 4.126, "highest_filled_state_shares": {"Si": 0.0, "O": 0.95, "Hf": 0.05, "Sr": 0.0, "Ge": 0.0}, "lowest_empty_state_shares": {"Si": 0.0, "O": 0.4, "Hf": 0.57, "Sr": 0.0, "Ge": 0.02}, "threshold_shift_V": 0.206, "largest_force_left_eV_per_angstrom": 0.12, "dopants": {"Ge": {"effective_coordination_number": 3.97, "oxygen_bond_angstrom": 1.75, "share_of_its_oxygens_on_Si": 0.25, "share_of_its_oxygens_on_Hf": 0.75}, "Sr": {"effective_coordination_number": 5.29, "oxygen_bond_angstrom": 2.56, "share_of_its_oxygens_on_Si": 0.45, "share_of_its_oxygens_on_Hf": 0.91}}, "Si_O_Si_bridges": 43, "oxygens_on_one_Si": 10, "O_O_bonds": 0}, "structure_from_the_learned_potentials": {"cell_angstrom": [10.5, 10.5, 28.0], "elements": "Si Si Si O O Si O Si O O O O O Si O Si O Si O O O Si O O Si O O O O O Si Si Si O Si Si O Si O O O O Si O Si O O O O O Si Si O O O Si Si O O O Si O O Si O O O O O O O O Hf O O O Hf O O O O O O O O O O O Hf Hf O O O O Hf O Hf Hf Hf Hf Hf O O O O Hf O Hf O Hf Hf O O O O Hf O O Hf O Hf Hf Hf O O Hf Hf O Hf Hf O O O O Hf O O O O O O O O O O O Sr Ge O O O O Sr Ge", "tags": "1000001001111010101000100000111111001100000110100011111111101111011010001222122122122221111112211121212112121222112111222112211122122121112212211111111111", "positions_angstrom": [[4.286, 7.764, 11.499], [4.351, 6.326, 8.916], [2.448, 8.462, 8.067], [2.838, 4.144, 6.227], [7.627, 9.33, 5.369], [5.653, 1.527, 7.816], [5.472, 0.39, 8.944], [7.677, 0.293, 6.064], [6.146, 0.677, 6.497], [9.753, 4.478, 13.24], [8.087, 9.035, 10.28], [3.934, 6.545, 10.475], [10.355, 7.128, 16.709], [7.079, 5.138, 6.169], [3.392, 2.913, 12.525], [1.261, 4.443, 6.477], [1.952, 3.195, 10.359], [0.442, 7.311, 6.418], [4.365, 9.209, 10.774], [1.574, 8.473, 6.684], [0.241, 3.421, 5.676], [9.214, 2.897, 5.992], [7.829, 6.468, 10.105], [8.537, 1.519, 5.333], [8.112, 7.9, 5.999], [5.745, 7.101, 8.758], [7.882, 7.853, 7.62], [10.353, 6.924, 7.869], [9.995, 3.831, 10.557], [10.103, 10.112, 11.553], [0.479, 7.082, 9.43], [8.702, 10.419, 10.827], [8.522, 7.633, 10.995], [1.235, 5.78, 10.04], [7.291, 6.694, 8.609], [4.309, 4.074, 6.906], [1.1, 7.05, 14.067], [4.525, 2.493, 13.641], [3.362, 9.729, 8.415], [4.557, 2.524, 7.218], [8.149, 4.062, 5.608], [8.451, 0.153, 7.481], [8.473, 1.536, 8.35], [10.063, 7.443, 10.686], [4.16, 10.359, 9.676], [7.405, 5.312, 7.761], [1.466, 8.351, 9.34], [3.285, 7.091, 7.981], [7.002, 2.208, 8.42], [9.685, 7.836, 5.565], [2.705, 7.31, 14.096], [9.501, 3.416, 12.086], [5.709, 7.397, 12.14], [3.804, 1.669, 14.855], [7.887, 3.012, 12.174], [7.233, 1.648, 12.782], [0.429, 0.561, 12.568], [9.017, 1.117, 9.797], [7.601, 0.386, 11.89], [4.376, 4.826, 8.34], [2.698, 2.091, 11.277], [5.33, 3.76, 14.242], [10.231, 2.03, 12.619], [0.878, 4.236, 9.732], [0.984, 4.418, 8.097], [3.639, 1.262, 10.284], [1.877, 0.889, 11.966], [9.368, 2.627, 7.59], [5.619, 1.626, 12.828], [7.318, 6.586, 5.435], [1.026, 5.926, 5.839], [5.529, 4.662, 5.98], [1.282, 10.015, 18.563], [3.84, 6.491, 20.844], [6.328, 1.245, 22.604], [3.841, 9.991, 20.846], [6.39, 3.105, 18.237], [6.37, 6.492, 20.647], [1.123, 6.487, 20.668], [1.883, 5.279, 16.775], [6.327, 4.743, 22.601], [3.528, 1.238, 22.664], [5.328, 1.261, 18.874], [8.768, 8.239, 22.667], [1.082, 4.738, 22.624], [6.328, 8.248, 22.597], [9.097, 2.984, 20.852], [2.739, 8.445, 15.315], [6.326, 9.928, 18.575], [0.318, 8.662, 15.087], [5.043, 8.336, 18.926], [5.39, 4.691, 19.104], [3.547, 5.986, 14.491], [6.37, 9.998, 20.643], [2.379, 6.489, 22.247], [8.282, 2.892, 18.157], [1.106, 6.351, 18.422], [6.081, 6.43, 18.426], [10.215, 1.236, 21.147], [7.19, 10.452, 15.549], [7.62, 9.99, 22.232], [2.668, 5.114, 19.125], [1.124, 9.99, 20.666], [4.403, 3.717, 16.888], [3.022, 10.443, 17.591], [2.379, 2.987, 22.247], [8.312, 7.626, 12.603], [10.212, 4.736, 21.15], [7.947, 10.324, 17.495], [7.62, 6.489, 22.234], [2.379, 9.989, 22.248], [9.097, 9.987, 20.85], [10.399, 8.339, 19.057], [2.299, 8.073, 18.303], [6.372, 2.988, 20.644], [10.256, 2.959, 18.096], [6.381, 9.184, 14.262], [0.059, 1.102, 18.954], [7.62, 2.986, 22.233], [3.528, 8.239, 22.663], [4.959, 4.741, 21.128], [5.212, 5.317, 15.473], [3.76, 8.549, 17.075], [1.124, 2.983, 20.665], [3.843, 2.99, 20.848], [9.155, 8.531, 17.472], [4.125, 1.505, 16.798], [0.368, 9.732, 16.834], [4.958, 8.242, 21.126], [4.96, 1.241, 21.127], [2.336, 2.485, 17.632], [1.083, 8.24, 22.624], [8.766, 4.736, 22.665], [10.347, 4.804, 18.95], [10.213, 8.239, 21.149], [6.737, 4.99, 17.002], [8.798, 9.003, 15.426], [6.668, 6.333, 14.572], [1.084, 1.24, 22.624], [8.77, 1.235, 22.666], [10.284, 3.27, 16.212], [9.098, 6.488, 20.855], [3.526, 4.74, 22.662], [5.37, 9.921, 16.718], [7.482, 7.888, 18.327], [6.184, 1.87, 16.532], [1.219, 4.473, 14.585], [6.784, 7.69, 13.477], [7.783, 1.42, 14.312], [4.742, 6.756, 16.922], [3.188, 7.894, 12.677], [0.546, 10.233, 13.937], [8.23, 3.823, 15.157], [2.871, 4.151, 17.73]]}, "structure_after_r2SCAN": {"cell_angstrom": [10.5, 10.5, 28.0], "elements": "Si Si Si O O Si O Si O O O O O Si O Si O Si O O O Si O O Si O O O O O Si Si Si O Si Si O Si O O O O Si O Si O O O O O Si Si O O O Si Si O O O Si O O Si O O O O O O O O Hf O O O Hf O O O O O O O O O O O Hf Hf O O O O Hf O Hf Hf Hf Hf Hf O O O O Hf O Hf O Hf Hf O O O O Hf O O Hf O Hf Hf Hf O O Hf Hf O Hf Hf O O O O Hf O O O O O O O O O O O Sr Ge O O O O Sr Ge", "tags": "1000001001111010101000100000111111001100000110100011111111101111011010001222122122122221111112211121212112121222112111222112211122122121112212211111111111", "positions_angstrom": [[4.211, 7.827, 11.466], [4.351, 6.326, 8.916], [2.448, 8.462, 8.067], [2.838, 4.144, 6.227], [7.627, 9.33, 5.369], [5.653, 1.527, 7.816], [5.452, 0.428, 8.966], [7.677, 0.293, 6.064], [6.146, 0.677, 6.497], [9.526, 4.677, 13.108], [8.022, 9.105, 10.277], [3.897, 6.579, 10.461], [10.169, 7.467, 16.608], [7.079, 5.138, 6.169], [3.258, 3.073, 12.399], [1.261, 4.443, 6.477], [1.818, 3.204, 10.283], [0.442, 7.311, 6.418], [4.352, 9.268, 10.756], [1.574, 8.473, 6.684], [0.241, 3.421, 5.676], [9.214, 2.897, 5.992], [7.831, 6.513, 10.11], [8.537, 1.519, 5.333], [8.112, 7.9, 5.999], [5.745, 7.101, 8.758], [7.882, 7.853, 7.62], [10.353, 6.924, 7.869], [9.862, 3.941, 10.454], [9.917, 10.222, 11.711], [0.449, 7.125, 9.436], [8.588, 10.497, 10.848], [8.486, 7.712, 10.985], [1.165, 5.811, 10.064], [7.291, 6.694, 8.609], [4.309, 4.074, 6.906], [0.917, 7.328, 13.969], [4.386, 2.751, 13.542], [3.362, 9.729, 8.415], [4.557, 2.524, 7.218], [8.149, 4.062, 5.608], [8.451, 0.153, 7.481], [8.473, 1.536, 8.35], [10.033, 7.557, 10.674], [4.123, 10.406, 9.666], [7.405, 5.312, 7.761], [1.468, 8.365, 9.34], [3.285, 7.091, 7.981], [7.002, 2.208, 8.42], [9.685, 7.836, 5.565], [2.524, 7.553, 14.007], [9.335, 3.58, 11.974], [5.611, 7.452, 12.145], [3.646, 1.973, 14.765], [7.737, 3.142, 11.984], [7.072, 1.82, 12.648], [0.302, 0.773, 12.57], [9.021, 1.138, 9.796], [7.394, 0.522, 11.782], [4.376, 4.826, 8.34], [2.601, 2.154, 11.209], [5.159, 4.054, 14.105], [10.119, 2.243, 12.544], [0.784, 4.286, 9.699], [0.984, 4.418, 8.097], [3.555, 1.3, 10.248], [1.742, 0.99, 11.903], [9.368, 2.627, 7.59], [5.469, 1.837, 12.766], [7.318, 6.586, 5.435], [1.026, 5.926, 5.839], [5.529, 4.662, 5.98], [1.095, 10.406, 18.424], [3.658, 6.903, 20.71], [6.146, 1.657, 22.47], [3.658, 10.402, 20.712], [6.219, 3.494, 18.129], [6.188, 6.903, 20.513], [0.941, 6.899, 20.534], [1.67, 5.63, 16.656], [6.145, 5.154, 22.467], [3.346, 1.649, 22.53], [5.131, 1.642, 18.74], [8.585, 8.651, 22.533], [0.9, 5.15, 22.49], [6.146, 8.66, 22.463], [8.915, 3.396, 20.718], [2.587, 8.71, 15.192], [6.145, 10.308, 18.443], [0.137, 8.939, 14.998], [4.85, 8.73, 18.788], [5.176, 5.089, 18.975], [3.341, 6.217, 14.42], [6.187, 10.41, 20.509], [2.197, 6.9, 22.113], [8.107, 3.271, 18.066], [0.932, 6.73, 18.302], [5.893, 6.804, 18.285], [10.033, 1.648, 21.013], [7.012, 10.713, 15.418], [7.438, 10.401, 22.098], [2.473, 5.501, 19.004], [0.942, 10.401, 20.532], [4.207, 4.083, 16.77], [2.837, 10.806, 17.454], [2.197, 3.399, 22.113], [8.237, 7.761, 12.587], [10.03, 5.148, 21.016], [7.773, 10.668, 17.356], [7.438, 6.901, 22.1], [2.197, 10.4, 22.114], [8.915, 10.399, 20.716], [10.21, 8.741, 18.935], [2.117, 8.45, 18.169], [6.19, 3.399, 20.51], [10.078, 3.354, 17.989], [6.241, 9.391, 14.151], [-0.131, 1.492, 18.818], [7.438, 3.397, 22.099], [3.345, 8.65, 22.529], [4.776, 5.153, 20.994], [5.022, 5.601, 15.377], [3.583, 8.911, 16.952], [0.942, 3.394, 20.531], [3.661, 3.402, 20.714], [8.968, 8.88, 17.365], [3.946, 1.879, 16.71], [0.172, 10.065, 16.721], [4.776, 8.654, 20.992], [4.778, 1.652, 20.993], [2.148, 2.85, 17.524], [0.901, 8.652, 22.49], [8.584, 5.147, 22.531], [10.136, 5.214, 18.824], [10.031, 8.65, 21.015], [6.554, 5.328, 16.918], [8.616, 9.289, 15.305], [6.577, 6.555, 14.559], [0.902, 1.652, 22.49], [8.588, 1.647, 22.532], [10.078, 3.62, 16.104], [8.915, 6.9, 20.721], [3.344, 5.152, 22.528], [5.206, 10.282, 16.583], [7.282, 8.274, 18.212], [6.014, 2.263, 16.421], [0.996, 4.752, 14.468], [6.696, 7.877, 13.43], [7.64, 1.645, 14.177], [4.578, 7.126, 16.764], [3.048, 8.036, 12.569], [0.459, 10.593, 14.006], [7.995, 4.077, 15.043], [2.674, 4.522, 17.616]]}, "run_times": ["melt and quench of 2 cells with the learned potential PET-MAD, 64 runs (154 atoms): 1,842 to 5,367 s each on 4 vCPUs (AMD EPYC, Intel Xeon).", "r²SCAN relaxation, 128 runs (154 atoms): 109 to 813 s each on 16 vCPUs (AMD EPYC, Intel Xeon).", "HSE06 single point, 4 runs (154 atoms): 447 to 645 s each on 16 vCPUs (AMD EPYC)."]}